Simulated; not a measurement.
{"guest": "Zn", "face": "hexagonal MoSi₂(10-11)", "about": "Zn in place of Si, from the face inwards. That bears on whether it gathers at the face of a growing film of MoSi2, or is buried in it. The face was cut from the crystal with a = 4.61, c = 6.60 Å, with Si outermost.", "method": "Plane-wave PAW DFT in VASP 6.6.1, with its usual datasets at 450 eV. rev-vdW-DF2 made the structures, from the proposals of the learned potential PET-MAD. RPBE, BEEF-vdW and r²SCAN+rVV10 are single points on those, with all lengths scaled to each one's own lattice. The face is an ideal one, in a small cell with no other defect, and energies are electronic unless they say otherwise. The slab is Mo18Si40, 10.2 Å thick with its lowest 18 atoms held, in a cell of 0.71 nm² by 23.8 Å. Its k-mesh is 3×3 for structures and 4×4 shifted for energies, which are extrapolated from a Gaussian smearing of 0.2 eV, and have a dipole correction. The slab's runs have no spin, and each state was tested for a magnet from one start in rev-vdW-DF2. Against rev-vdW-DF2's, lengths are +0.5% in RPBE, +0.0% in BEEF-vdW, -0.5% in r²SCAN+rVV10. The guest is counted from solid Zn, and the atom that it replaces from solid Si, which needn't be in equilibrium with this compound.", "search": "One Si atom was replaced in each of 4 of its planes. At each site, PET-MAD relaxed 32 starts up to 1.5 Å off the site, and DFT the lowest one or two that stayed within 2.4 Å of it and left the other atoms on theirs. Any structure in which whole planes of the film had slid was set aside, even if lower, since these values are for the unfaulted film. The guest may be lower between the atoms, on top of the face, or where a neighbour has filled the site, none of which is sought here, and nor is any barrier.", "known_errors": ["Our check against measurements, mostly quoted ones, had only lone atoms in pure metals, with no halogen and only two on a lattice site. It added the interstitials' zero-point energies. For the deepest H's energy against the enthalpy of solution in the bulk, in 14 cases (H), rev-vdW-DF2 was off by a mean 0.11 eV (24% of their mean size), and by 21% in the changes between them, which met our mark. The first figure is 42% in RPBE, 52% in BEEF-vdW and 23% in r²SCAN+rVV10. For the face's state against the deepest, beside the enthalpy of segregation, in 15 cases (C, S, Si and H), rev-vdW-DF2 was off by a mean 0.29 eV (23% of their mean size), and by 56% in the changes between them, which missed our mark. The first figure is 25% in RPBE, 25% in BEEF-vdW and 30% in r²SCAN+rVV10. Those on a lattice site were off by 0.70 eV (50%) and 0.75 eV (79%), against measurements that we had marked beforehand as weak.", "In random samples, the differences between a case's states and tops moved by a mean 0.01 eV (1% of their mean size) and at most 0.10 eV, in 174 cases, with two more k-points each way in rev-vdW-DF2. Lone atoms' formation energies then moved by a mean 0.01 eV (1% of their mean size) and at most 0.14 eV, in 171 cases. The Bader charges' grid wasn't tested.", "Our DFT code, a second code with its own datasets, differed on the energies between states and tops by a mean 0.02 eV (1% of their mean size) and at most 0.14 eV, in 122 cases, and in r²SCAN+rVV10 by a mean 0.02 eV (1% of their mean size) and at most 0.15 eV, in 122 cases. It didn't repeat the formation energies.", "On lattice sites, a larger slab moved those differences in rev-vdW-DF2 by a mean 0.11 eV (13% of their mean size) and at most 0.53 eV, in 18 cases, and the formation energies by a mean 0.09 eV (5% of their mean size) and at most 0.59 eV, in 20 cases.", "Between the atoms, a larger slab moved those differences in rev-vdW-DF2 by a mean 0.08 eV (4% of their mean size) and at most 0.37 eV, in 9 cases, and the formation energies by a mean 0.05 eV (4% of their mean size) and at most 0.20 eV, in 9 cases.", "With three times the starts, on the same potential, 1 of 119 states and 1 of 15 tops were new or over 0.05 eV lower."], "sites": [{"site_under_the_outermost_atoms_Å": 0.0, "the_guest_lies": "in the site", "formation_energy_eV": {"rev-vdW-DF2": 0.73, "RPBE": 0.7, "BEEF-vdW": 0.63, "r²SCAN+rVV10": 0.87, "range": "0.24 eV, 33% of their mean size", "signs": "agree"}, "energy_over_that_at_4.5_Å_eV": {"rev-vdW-DF2": -0.16, "RPBE": -0.26, "BEEF-vdW": -0.36, "r²SCAN+rVV10": -0.03, "range": "0.33 eV, 163% of their mean size", "signs": "too near zero to tell"}, "in_rev-vdW-DF2": {"move_off_the_site_Å": 0.25, "height_over_the_clean_face's_outermost_atoms_Å": 0.22, "nearest_neighbours_Å": {"Si": [2.61, 2.68, 3.11], "Mo": [2.78, 2.85, 2.89]}, "bader_charge_e": 0.13, "largest_move_of_a_film_atom_Å": 0.16, "it_and_its_neighbours_Å": "Zn 0.00 0.00 0.22; Si -2.49 -0.74 0.04; Si 1.20 0.39 -2.14; Mo 1.20 -2.06 -1.21; Mo -0.13 2.45 -1.23; Mo -1.27 -0.34 -2.36; Si 2.99 -0.35 -0.56"}}, {"site_under_the_outermost_atoms_Å": 0.6, "the_guest_lies": "in the site", "formation_energy_eV": {"rev-vdW-DF2": 0.4, "RPBE": 0.37, "BEEF-vdW": 0.35, "r²SCAN+rVV10": 0.46, "range": "0.11 eV, 28% of their mean size", "signs": "agree"}, "energy_over_that_at_4.5_Å_eV": {"rev-vdW-DF2": -0.48, "RPBE": -0.6, "BEEF-vdW": -0.65, "r²SCAN+rVV10": -0.45, "range": "0.20 eV, 37% of their mean size", "signs": "agree"}, "in_rev-vdW-DF2": {"move_off_the_site_Å": 0.25, "height_over_the_clean_face's_outermost_atoms_Å": -0.34, "nearest_neighbours_Å": {"Si": [2.59, 2.6, 2.76], "Mo": [2.68, 2.73, 2.94]}, "bader_charge_e": 0.11, "largest_move_of_a_film_atom_Å": 0.12, "it_and_its_neighbours_Å": "Zn 0.00 0.00 -0.34; Si 2.56 -0.24 -0.02; Si -1.74 0.77 -2.11; Mo -1.90 -1.67 -1.22; Mo 1.37 -1.94 -1.67; Si 1.31 0.54 -2.70; Mo 0.02 2.59 -1.73"}}, {"site_under_the_outermost_atoms_Å": 2.7, "the_guest_lies": "in the site", "formation_energy_eV": {"rev-vdW-DF2": 0.85, "RPBE": 0.93, "BEEF-vdW": 0.96, "r²SCAN+rVV10": 0.86, "range": "0.11 eV, 12% of their mean size", "signs": "agree"}, "energy_over_that_at_4.5_Å_eV": {"rev-vdW-DF2": -0.03, "RPBE": -0.03, "BEEF-vdW": -0.03, "r²SCAN+rVV10": -0.04, "range": "0.01 eV, of values near zero", "signs": "too near zero to tell"}, "in_rev-vdW-DF2": {"move_off_the_site_Å": 0.06, "height_over_the_clean_face's_outermost_atoms_Å": -2.78, "nearest_neighbours_Å": {"Si": [2.54, 2.59, 2.6, 2.62, 2.67], "Mo": [2.6, 2.65, 2.7, 2.75, 2.78]}, "bader_charge_e": 0.01, "largest_move_of_a_film_atom_Å": 0.08, "it_and_its_neighbours_Å": "Zn 0.00 0.00 -2.78; Si -1.80 -1.70 -3.34; Si 1.12 1.52 -1.01; Mo 2.51 -0.52 -2.35; Si -1.37 -0.47 -0.62; Si 0.00 2.33 -3.97; Mo -1.81 0.66 -4.60; Si 1.32 -2.00 -3.97; Mo -1.35 2.03 -1.62; Mo 0.00 -2.49 -1.63; Mo 1.38 0.40 -5.16"}}, {"site_under_the_outermost_atoms_Å": 4.5, "the_guest_lies": "in the site", "formation_energy_eV": {"rev-vdW-DF2": 0.88, "RPBE": 0.96, "BEEF-vdW": 0.99, "r²SCAN+rVV10": 0.9, "range": "0.11 eV, 12% of their mean size", "signs": "agree"}, "in_rev-vdW-DF2": {"move_off_the_site_Å": 0.03, "height_over_the_clean_face's_outermost_atoms_Å": -4.55, "nearest_neighbours_Å": {"Si": [2.53, 2.55, 2.61, 2.65, 2.68], "Mo": [2.62, 2.64, 2.7, 2.72, 2.72]}, "bader_charge_e": 0.02, "largest_move_of_a_film_atom_Å": 0.09, "it_and_its_neighbours_Å": "Zn 0.00 0.00 -4.55; Si -1.12 -1.53 -6.22; Si 1.05 0.31 -2.24; Si -0.06 -2.35 -3.43; Mo 2.51 0.75 -4.54; Mo -2.52 0.48 -5.16; Si -1.35 1.99 -3.44; Si 1.34 0.44 -6.82; Mo -1.44 -0.43 -2.31; Mo 0.02 2.46 -5.70; Mo 1.37 -2.05 -5.70"}}], "run_times": ["rev-vdW-DF2 single points on a crystal at several volumes in VASP, 3 runs (2 to 9 atoms): 395 to 502 s each on 16 vCPUs (AMD EPYC, Intel Xeon).", "RPBE single points on a crystal at several volumes in VASP, 3 runs (2 to 9 atoms): 23 to 166 s each on 16 vCPUs (AMD EPYC, Intel Xeon).", "BEEF-vdW single points on a crystal at several volumes in VASP, 3 runs (2 to 9 atoms): 263 to 733 s each on 16 vCPUs (AMD EPYC, Intel Xeon).", "r²SCAN+rVV10 single points on a crystal at several volumes in VASP, 3 runs (2 to 9 atoms): 166 to 584 s each on 16 vCPUs (AMD EPYC).", "a search with the learned potential PET-MAD, 5 runs (58 atoms): 43 to 69 s each on 16 vCPUs (AMD EPYC).", "rev-vdW-DF2 relaxation of a slab in VASP, with the learned potential PET-MAD choosing the steps, 6 runs (58 atoms): 458 to 686 s each on 16 vCPUs (AMD EPYC, Intel Xeon).", "rev-vdW-DF2 single point on a slab in VASP, with Bader's charges by critic2, 5 runs (58 atoms): 420 to 682 s each on 16 vCPUs (AMD EPYC).", "RPBE, BEEF-vdW and r²SCAN+rVV10 single points on a slab in VASP, 5 runs (58 atoms): 1,273 to 2,620 s each on 16 vCPUs (AMD EPYC).", "rev-vdW-DF2 test for spin in VASP, 5 runs (58 atoms): 941 to 1,472 s each on 16 vCPUs (AMD EPYC, Intel Xeon)."]}